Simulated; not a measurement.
{"formula": "Pd2Au8Zn", "space_group": "C2/m", "property": "relaxed structure and formation energy", "method": {"name": "r²SCAN", "program": "dft", "known_error": "On alloys and other crystals with few anions or none in our tests, it missed measured formation enthalpies by 0.05 eV per atom and volumes by 1.5% on average. Its competing phases and elements may have used any of our builds. Put on one zero, their energies agreed within 0.13 meV per atom in nine of ten, but about one magnetic run in fifty ended in another state."}, "notes": ["A learned potential took the relaxation's first steps, and DFT finished it. No distortion of lower symmetry was looked for, except any that an order of spins or orbitals brings, so the crystal may be unstable against one.", "The values with spin–orbit coupling rest on a further run, with no atom moved. All the others leave it out.", "The hull is built from a list of measured and predicted phases of these elements, in the same method. Most of those were relaxed by a learned potential and then loosely by DFT, which in a few left the potential's cell as it was.", "In our tests the cohesive energies of 22 transition metals missed by 0.4 eV per atom on average, and a compound carries its elements' errors in proportion.", "The states at the Fermi level are averaged over about 0.1 eV.", "A label such as Au1 counts that element's sites, in the structure's order.", "The formation energy is relative to fcc Pd (ferromagnetic in r²SCAN, unlike the real metal; the moments lower that metal by about 10 meV per Pd atom), fcc Au and hcp Zn.", "Our list of phases has no other structure of this formula, so none was compared."], "values": {"formation_energy_eV_per_atom": -0.113, "energy_above_hull_meV_per_atom": 36, "cohesive_energy_eV_per_atom": 3.48, "band_gap_eV": 0.0, "states_at_fermi_level_per_eV_per_atom": 0.31, "unenhanced_sommerfeld_coefficient_mJ_per_K2_per_mol_of_atoms": 0.74, "density_g_per_cm3": 16.77, "volume_Å3_per_atom": 16.68, "magnetic_order": "none", "formation_energy_with_spin_orbit_eV_per_atom": -0.12, "band_gap_with_spin_orbit_eV": 0.0, "states_at_fermi_level_with_spin_orbit_per_eV_per_atom": 0.33, "dimensions_of_bonding": 3, "is_polar": false, "nearest_neighbours_Å": {"Au–Zn": 2.81, "Pd–Au": 2.83, "Au–Au": 2.84}, "neighbours": {"Pd": "10 Au at 2.83 to 2.90 Å and 2 Pd at 2.91 Å [cuboctahedron]", "Au1": "1 Zn at 2.81 Å, 3 Pd (1 at 2.83 and 2 at 2.84 Å) and 8 Au at 2.85 to 2.95 Å [cuboctahedron]", "Au2": "1 Zn at 2.82 Å, 8 Au (2 at 2.85, 3 at 2.88 and 3 at 2.89 Å) and 3 Pd (1 at 2.85 and 2 at 2.90 Å) [cuboctahedron]", "Au3": "3 Pd (1 at 2.83 and 2 at 2.87 Å), 7 Au (2 at 2.84, 2 at 2.85 and 3 at 2.88 Å) and 2 Zn at 2.87 Å [cuboctahedron]", "Au4": "9 Au at 2.84 to 2.95 Å, 1 Pd at 2.85 Å and 2 Zn at 2.87 Å [cuboctahedron]", "Zn": "12 Au (2 at 2.81, 2 at 2.82 and 8 at 2.87 Å) [cuboctahedron]"}, "lowest_mixture_of_other_formulas": [{"formula": "PdAu5", "space_group": "Cmmm", "share_of_atoms": 0.364, "formation_energy_eV_per_atom": -0.064, "structure_is_from": "Alexandria"}, {"formula": "PdAu2Zn", "space_group": "P4/mmm", "share_of_atoms": 0.364, "formation_energy_eV_per_atom": -0.312, "structure_is_from": "Alexandria"}, {"formula": "PdAu8", "space_group": "I4/mmm", "share_of_atoms": 0.273, "formation_energy_eV_per_atom": -0.044, "structure_is_from": "OQMD"}], "energy_above_that_mixture_meV_per_atom": 36}, "structure": {"cell": {"a": 14.488, "b": 4.106, "c": 6.424, "beta": 106.16}, "sites": [["Pd", "4i", 0.2744, 0, 0.364], ["Au", "4i", 0.0927, 0, 0.4476], ["Au", "4i", 0.1798, 0, 0.9107], ["Au", "4i", 0.3627, 0, 0.8157], ["Au", "4i", 0.4549, 0, 0.268], ["Zn", "2a", 0, 0, 0]], "relaxed_in": "r²SCAN", "before_relaxation": {"source": "a calculated one from the Alexandria database", "space_group": "C2/m", "cell": {"a": 14.662, "b": 4.13, "c": 6.516, "beta": 106.43}, "sites": [["Pd", "4i", 0.274, 0, 0.3641], ["Au", "4i", 0.0928, 0, 0.4486], ["Au", "4i", 0.1805, 0, 0.9107], ["Au", "4i", 0.3633, 0, 0.8161], ["Au", "4i", 0.4546, 0, 0.2686], ["Zn", "2a", 0, 0, 0]]}}, "notes_on_the_results": {"notes": ["No lower state came from starting with parallel or opposed spins."]}, "run_times": {"relaxation_and_ground_state": ["The learned potential PET-MAD, first guess at the structure, which DFT may not use (11 atoms): 19 s on 4 vCPUs (AMD EPYC).", "r²SCAN single point, 4 runs (11 atoms): from 14 s (60 k-points, spin-polarised) to 16 s (192 k-points, light settings) on 4 vCPUs (AMD EPYC), summing to 61 s.", "r²SCAN single point, 9 runs: from 8 s (11 atoms, 200 k-points, spin-polarised, light settings) to 33 s (22 atoms, 96 k-points, spin-polarised, light settings) on 16 vCPUs (AMD EPYC), summing to 2.7 min.", "r²SCAN relaxation, 2 runs (11 atoms, 6 steps): 15 s (225 k-points) and 31 s (540 k-points) on 16 vCPUs (AMD EPYC).", "r²SCAN single point with band energies (11 atoms, 240 k-points, bands at 366 k-points): 19 s on 16 vCPUs (AMD EPYC).", "r²SCAN single point with density of states (11 atoms, 135 k-points, 1,080-point k-mesh for the density of states): 15 s on 16 vCPUs (AMD EPYC).", "r²SCAN+SOC single point with density of states (11 atoms, 135 k-points, 1,080-point k-mesh for the density of states): 49 s on 16 vCPUs (AMD EPYC).", "Together these used 83 vCPU-minutes."]}}